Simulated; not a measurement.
{"material": "amorphous Si₅₆Y₃₆Al₈ oxide", "family": "silicate glasses and oxynitrides", "design": {"base": "Si", "second": "Y", "second_percent": 36, "third": "Al", "third_percent": 8, "fourth": null, "fourth_percent": 0, "nitrogen": 0}, "nominal_atomic_percent": {"Al": 2.88, "O": 64.03, "Si": 20.14, "Y": 12.95}, "method": "One cell of this glass, which learned potentials quenched from the melt and DFT then relaxed. One cell's values scatter about the glass's. Springs kept the hot anions from pairing. So fast a quench leaves more disorder than a real glass has, and the composition may really crystallise or unmix. VASP then calculated the cells in r²SCAN+rVV10 at one k-point, without spin. A cell counts as relaxed if no force is over 0.15 eV/Å. A learned potential proposes how the ions follow a strain or a field, and directions in which it slides are pinned. That can leave one cell's modulus a fifth too high. The moduli are Voigt's averages, an upper bound. Neighbours are counted within 1.32 times the cation's usual distance to its three nearest anions, and their means are over the cations. The mean bond length averages each kind of bond's median. The formation energy is from the elements' crystals and molecules, whose runs had their own cutoff and k-meshes, with no correction. The electrons' responses are plain r²SCAN's. The spectrum is of independent electrons on a finer mesh, with the empty bands raised by HSE06's shift. Tauc's line is fitted where α is 30,000 to 200,000 per cm, and no gap is given where it ends well below the cells' lowest transitions. The index is at 633 nm, from ε∞ in a finite field, with that spectrum's dispersion.", "check_against_measurements": {"summary": "Against measurements on dense films and bulk glasses of oxides and oxynitrides, this method's mean error, and its root-mean-square error in a change, were: density 1% low and 5% (45 cases); Young's modulus 18% low and 21% (29 cases); index 1% high and 3% (34 cases); dielectric constant κ 3% low and 37% (76 cases); Tauc gap 13% low and 23% (31 cases, and 1 with no value). Over amorphous materials of all sorts, they were 1% high and 2% for 50 bond lengths, and 1% high and 13% for 53 coordination numbers. No formation energy or thermal conductivity was compared.", "properties": {"density": {"bar": "met", "least_change_taken_as_resolved": "12%"}, "Young's modulus": {"bar": "missed, with an error in a change of 21% (23% among films), against a bar of 11% and 64% for predicting no change", "least_change_taken_as_resolved": "26%"}, "refractive index": {"bar": "missed, with an error in a change of 4.1% among films, against a bar of 3.5% and 19% for predicting no change", "least_change_taken_as_resolved": "7%"}, "dielectric constant κ": {"bar": "missed, with an error in a change of 37% (45% among films), against a bar of 15% and 90% for predicting no change", "least_change_taken_as_resolved": "57%"}, "Tauc gap": {"bar": "missed, with an error in a change of 23%, against a bar of 9% and 39% for predicting no change", "least_change_taken_as_resolved": "26%"}, "mean bond length": {"bar": "missed, with an error in a change of 2.7% among films, against a bar of 2% and 22% for predicting no change", "least_change_taken_as_resolved": "4%"}, "mean coordination number": {"bar": "missed, with an error in a change of 13% (15% among films), against a bar of 10% and 69% for predicting no change", "least_change_taken_as_resolved": "17%"}}}, "atoms_in_the_cell": {"Al": 3, "O": 66, "Si": 21, "Y": 13}, "density_g_per_cm3": 3.56, "youngs_modulus_gpa": 88.754, "mean_coordination": 4.973, "mean_bond_length_angstrom": 1.974, "formation_energy_ev_per_atom": -3.328, "bulk_modulus_gpa": 70.942, "shear_modulus_gpa": 34.361, "failures": [], "structure_from_the_learned_potential": {"cubic_cell_side_angstrom": 11.049, "positions_angstrom": {"Al": [[4.155, 4.977, 9.114], [4.407, 1.645, 4.01], [9.529, 7.743, 8.486]], "O": [[3.223, 4.289, 1.549], [8.867, 0.699, 7.103], [1.601, 5.083, 6.863], [4.065, 0.15, 7.528], [8.935, 3.349, 4.482], [7.138, 0.548, 9.378], [6.629, 9.076, 3.263], [4.432, 6.399, 8.11], [6.356, 7.027, 9.664], [4.536, 3.627, 8.05], [5.778, 2.792, 4.003], [4.659, 8.268, 0.332], [10.148, 0.336, 9.411], [5.299, 8.921, 8.209], [2.176, 2.082, 7.669], [3.326, 6.569, 5.305], [0.005, 7.51, 1.068], [1.028, 7.414, 3.535], [0.136, 9.689, 4.914], [8.214, 0.3, 0.682], [6.388, 10.868, 5.307], [0.405, 5.888, 10.356], [6.635, 2.104, 7.015], [10.172, 8.256, 10.091], [0.389, 0.78, 3.336], [2.597, 4.186, 4.128], [4.116, 7.474, 2.816], [4.738, 0.037, 3.348], [5.953, 4.578, 6.292], [7.103, 4.036, 8.716], [4.622, 8.931, 4.942], [5.48, 0.157, 0.372], [1.949, 8.746, 6.625], [2.629, 6.685, 0.812], [8.142, 5.705, 5.286], [6.863, 6.925, 0.979], [6.798, 7.028, 7.069], [10.551, 6.952, 7.334], [0.911, 3.228, 2.331], [3.169, 1.976, 2.771], [1.942, 7.944, 9.756], [0.191, 10.426, 7.415], [10.601, 9.484, 2.449], [7.074, 9.27, 10.729], [7.34, 4.657, 2.503], [5.814, 6.589, 4.626], [2.085, 0.199, 5.787], [9.5, 7.047, 3.099], [9.055, 6.259, 9.519], [5.487, 3.029, 1.412], [2.253, 10.673, 9.934], [1.045, 0.889, 0.817], [9.055, 11.038, 4.052], [10.735, 3.052, 9.338], [2.532, 5.209, 9.6], [3.39, 2.339, 10.871], [10.611, 5.177, 4.785], [8.843, 9.299, 7.973], [9.91, 2.218, 1.643], [9.419, 3.99, 7.04], [4.996, 4.633, 10.608], [8.09, 2.885, 11.004], [9.359, 5.616, 0.816], [3.851, 2.04, 5.624], [7.575, 2.026, 2.497], [2.568, 9.318, 1.417]], "Si": [[3.435, 7.95, 1.411], [6.515, 3.266, 2.637], [1.103, 10.029, 6.151], [0.355, 1.697, 2.017], [10.118, 6.725, 10.873], [8.418, 1.824, 1.116], [10.5, 10.54, 3.708], [6.203, 7.967, 11.021], [5.651, 9.974, 4.151], [6.099, 3.507, 7.581], [5.703, 7.372, 8.215], [1.935, 6.468, 10.417], [6.677, 5.95, 5.875], [9.735, 10.669, 8.0], [2.502, 3.487, 2.743], [10.846, 7.83, 2.647], [3.048, 1.138, 6.724], [4.321, 7.42, 4.429], [6.919, 10.893, 10.822], [4.227, 3.54, 0.514], [9.342, 4.527, 5.537]], "Y": [[9.851, 4.601, 2.726], [0.035, 4.93, 8.292], [3.09, 9.293, 8.459], [3.517, 0.346, 1.042], [0.664, 9.584, 0.03], [8.759, 2.303, 8.798], [7.445, 5.061, 10.731], [1.013, 6.81, 5.639], [1.332, 1.678, 9.618], [7.382, 7.097, 3.026], [3.371, 4.371, 6.068], [6.278, 10.884, 7.522], [7.93, 1.458, 5.032]]}}, "structure_relaxed_by_dft": {"cubic_cell_side_angstrom": 11.037, "positions_angstrom": {"Al": [[4.134, 4.964, 9.095], [4.4, 1.649, 4.006], [9.494, 7.715, 8.459]], "O": [[3.232, 4.3, 1.553], [8.877, 0.699, 7.119], [1.61, 5.084, 6.861], [4.064, 0.156, 7.532], [8.927, 3.346, 4.464], [7.147, 0.538, 9.371], [6.628, 9.065, 3.243], [4.423, 6.372, 8.077], [6.333, 7.012, 9.646], [4.535, 3.612, 8.041], [5.749, 2.817, 4.003], [4.628, 8.269, 0.304], [10.153, 0.277, 9.441], [5.287, 8.908, 8.192], [2.172, 2.095, 7.667], [3.338, 6.561, 5.299], [11.029, 7.524, 1.049], [1.067, 7.416, 3.506], [0.142, 9.669, 4.912], [8.207, 0.287, 0.702], [6.397, 10.854, 5.303], [0.385, 5.876, 10.349], [6.638, 2.096, 7.005], [10.136, 8.246, 10.058], [0.405, 0.792, 3.353], [2.568, 4.208, 4.132], [4.119, 7.472, 2.798], [4.738, 0.045, 3.346], [5.963, 4.573, 6.288], [7.101, 4.019, 8.719], [4.627, 8.924, 4.931], [5.476, 0.159, 0.374], [1.962, 8.722, 6.62], [2.61, 6.675, 0.809], [8.147, 5.699, 5.266], [6.822, 6.907, 0.98], [6.791, 7.025, 7.049], [10.534, 6.93, 7.311], [0.911, 3.24, 2.319], [3.161, 1.989, 2.771], [1.92, 7.932, 9.732], [0.195, 10.385, 7.422], [10.607, 9.489, 2.441], [7.065, 9.248, 10.716], [7.342, 4.657, 2.501], [5.82, 6.583, 4.601], [2.077, 0.2, 5.797], [9.518, 7.049, 3.112], [9.032, 6.235, 9.499], [5.494, 3.033, 1.4], [2.256, 10.675, 9.937], [1.044, 0.899, 0.823], [9.055, 11.031, 4.056], [10.718, 3.04, 9.341], [2.513, 5.193, 9.587], [3.387, 2.347, 10.856], [10.616, 5.163, 4.772], [8.814, 9.275, 7.949], [9.896, 2.206, 1.673], [9.41, 3.976, 7.026], [4.983, 4.643, 10.588], [8.089, 2.877, 11.012], [9.32, 5.636, 0.828], [3.847, 2.041, 5.621], [7.554, 2.018, 2.513], [2.545, 9.316, 1.413]], "Si": [[3.413, 7.948, 1.405], [6.505, 3.272, 2.643], [1.109, 10.002, 6.152], [0.361, 1.703, 2.029], [10.086, 6.724, 10.855], [8.407, 1.814, 1.139], [10.503, 10.533, 3.711], [6.176, 7.953, 11.001], [5.657, 9.967, 4.139], [6.1, 3.498, 7.574], [5.687, 7.356, 8.194], [1.915, 6.459, 10.402], [6.679, 5.945, 5.851], [9.727, 10.635, 8.01], [2.5, 3.503, 2.746], [10.858, 7.834, 2.636], [3.045, 1.144, 6.725], [4.327, 7.414, 4.412], [6.916, 10.873, 10.817], [4.229, 3.546, 0.513], [9.342, 4.518, 5.525]], "Y": [[9.851, 4.602, 2.714], [0.037, 4.916, 8.278], [3.081, 9.289, 8.469], [3.506, 0.336, 1.036], [0.613, 9.604, 0.001], [8.748, 2.297, 8.806], [7.419, 5.046, 10.729], [1.026, 6.796, 5.62], [1.355, 1.704, 9.625], [7.397, 7.091, 3.006], [3.374, 4.37, 6.06], [6.273, 10.862, 7.518], [7.942, 1.457, 5.053]]}}, "run_times": ["melt and quench on the learned potential PET-MAD-S 1.6 (with VASP's single points, to correct its pressure), 6 runs (100 to 103 atoms): 6,414 to 7,194 s each on 4 vCPUs (AMD EPYC).", "r²SCAN+rVV10 relaxation in VASP, 6 runs (100 to 103 atoms): 290 to 857 s each on 16 vCPUs (AMD EPYC).", "r²SCAN response to a field in VASP, 4 runs (100 atoms): 995 to 1,734 s each on 16 vCPUs (AMD EPYC, Intel Xeon).", "r²SCAN+rVV10 force constants in VASP, 4 runs (100 atoms): 445 to 740 s each on 16 vCPUs (AMD EPYC).", "r²SCAN+rVV10 elastic constants in VASP, with no result: 1,531 s on 16 vCPUs (AMD EPYC).", "HSE06 levels in VASP, 4 runs (100 atoms): 155 to 245 s each on 16 vCPUs (AMD EPYC).", "r²SCAN optical spectrum in VASP, 4 runs (100 atoms): 671 to 1,006 s each on 16 vCPUs (AMD EPYC).", "r²SCAN+rVV10 elastic constants in VASP, 5 runs (100 to 103 atoms): 727 to 1,277 s each on 16 vCPUs (AMD EPYC)."]}